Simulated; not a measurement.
{"formula": "TlPdBr3", "space_group": "C2/c", "property": "refractive index and optical absorption", "method": {"name": "r²SCAN+rVV10 by independent particles, moved to HSE06's gap, without excitons, local fields, phonons or spin–orbit coupling", "program": "dft", "known_error": "In our tests on 54 crystals with direct gaps over 1.2 eV, it missed the refractive index measured below the gap by 3% on average, while Abbe numbers were about a quarter too high, and absorption near the edge was often only half the measured."}, "notes": ["If p, d or f levels of Tl form a band edge, spin–orbit coupling mixes them, which can brighten a weak or forbidden transition, though not one that parity forbids, and can shrink the spread between polarisations.", "The onsets share the error of HSE06's gap. In our tests on nine compounds of Pd, Pt or Ir without moments, none an oxide, fluoride or chloride, HSE06 missed the measured gap by 0.3 eV on average, either way.", "In our tests on five halides of Tl or Pb, HSE06's gap with the coupling was 0.4 to 1.0 eV narrower than the measured one.", "Coordinates of k are in the reciprocal axes of the conventional cell."], "caution": "Some of these results are doubtful; see the notes after them.", "values": {"refractive_index_at_long_wavelengths": 2.31, "electronic_permittivity": 5.32, "refractive_index_at_589_nm": 2.58, "refractive_index_at_589_nm_by_polarisation": {"at 44° from c": 2.4, "along b": 2.51, "at 44° from a": 2.81}, "birefringence_at_long_wavelengths": 0.227, "birefringence_at_589_nm": 0.403, "abbe_number": null, "onset_of_direct_absorption_at_1_per_μm_eV": 2.13, "onset_above_band_gap_eV": 0.4, "onset_of_direct_absorption_at_10_per_μm_eV": 2.77, "direct_absorption_at_589_nm_per_μm": 0.84, "efficiency_of_an_ideal_solar_cell_0.5_μm_thick_by_direct_absorption_percent": 16.7}, "structure": {"cell": {"a": 7.201, "b": 11.504, "c": 7.234, "beta": 90.13}, "sites": [["Tl", "4e", 0, 0.3429, 0.25], ["Pd", "4a", 0, 0, 0], ["Br", "4e", 0, 0.8561, 0.25], ["Br", "8f", 0.2202, 0.4123, 0.6331]], "relaxed_in": "r²SCAN+rVV10", "starting_structure": "a calculated one from the Alexandria database"}, "ground_state": {"method": "r²SCAN+rVV10", "program": "dft", "energy_above_hull_meV_per_atom": 27, "magnetic_order": "none"}, "notes_on_the_results": {"notes": ["Every transition is moved up by 0.88 eV, which makes the least direct gap 1.87 eV, as in HSE06. The band gap in HSE06 is 1.73 eV, and without phonons nothing is absorbed between the two.", "The transition across r²SCAN+rVV10's least direct gap, at the zone-boundary point k = (0, 1, 0), is forbidden or nearly so: its Kane energy 2|p|²/m is under 0.01 eV. The first transition at that point whose mean Kane energy is 1 eV or more lies 2.09 eV higher.", "Some polarisation reaches 1 per μm at 2.05 eV, and at 2.30 eV all of them do, a spread of 0.25 eV. The first polarisation lies at 12° from c and the last at 40° from a, 62° apart.", "Up to 9 eV, the mean ε₂, smoothed by 0.1 eV, has peaks of 4.0 at 3.4 eV and 7.2 at 6.2 eV.", "Light of 589 nm lies above the direct gap, so the index there is the real part of a complex one, which we haven't tested and which can change fast with the wavelength. The mean index rises by 0.2740 from 656 to 486 nm, for an Abbe number of 5.8, which doesn't count, since the crystal absorbs at or near those wavelengths.", "Sunlight (AM1.5G) offers 21.7 mA/cm² above the band gap of 1.73 eV, of which a film 500 nm thick on a mirror, with no reflection at its front, absorbs 12.8 by direct transitions. With only the radiative loss of a perfect absorber with that gap, a film's efficiency would be 16.7%.", "The remaining notes are on the crystal's structure and ground state.", "The crystal's relaxation began in space group P-1 with 10 atoms in the primitive cell, and ended within 0.03 Å of the higher symmetry of space group C2/c.", "In our tests on compounds of Rh, Ir, Pd, Pt or Au with oxygen or a halogen, so narrow a gap in r²SCAN+rVV10 was typically 45 to 65% narrower than HSE06's, which may itself be too wide."]}, "run_times": {"this_property": ["HSE06 single point with band energies (10 atoms, 48 k-points, bands at 6 k-points): 31 s on 16 vCPUs (Intel Xeon).", "r²SCAN+rVV10 single point with independent-particle optics (10 atoms, 120 k-points, 60-point k-mesh for the optics, 115 bands, k·p interpolation between the k-points): 38 s on 16 vCPUs (Intel Xeon).", "r²SCAN+rVV10 single point with independent-particle optics (10 atoms, 120 k-points, 1 k-point for the optics, 27 empty bands): 31 s on 16 vCPUs (Intel Xeon).", "Together these used 27 vCPU-minutes."]}}